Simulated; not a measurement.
{"formula": "Bi14WO24", "space_group": "P1", "property": "band gap under pressure", "method": {"name": "r²SCAN, from cells of slightly less and more volume with the shape and atoms relaxed, at 0 K", "program": "dft", "known_error": "In our tests of r²SCAN on nine mostly stiff crystals without moments, the gap's dE/d ln V was on average 1.0 eV from the measured one and its dE/dP 7 meV per GPa, though a soft crystal's error per GPa can be many times that."}, "notes": ["The slopes leave out spin–orbit coupling, which can change them.", "The remaining notes are on the crystal's structure and ground state.", "With spin–orbit coupling a gap in r²SCAN is usually too narrow, so it needn't be nearer the real one than the gap without."], "caution": "Some of these results are doubtful; see the notes after them.", "structure": {"cell": {"a": 8.773, "b": 8.8, "c": 10.597, "alpha": 114.23, "beta": 114.21, "gamma": 89.84}, "sites": [["Bi", "1a", 0, 0, 0], ["Bi", "1a", 0.0245, 0.4951, 0.3381], ["Bi", "1a", 0.0817, 0.9403, 0.6553], ["Bi", "1a", 0.1195, 0.4359, 0.0056], ["Bi", "1a", 0.2098, 0.872, 0.3162], ["Bi", "1a", 0.2791, 0.3493, 0.6588], ["Bi", "1a", 0.3452, 0.7786, 0.0061], ["Bi", "1a", 0.4249, 0.2823, 0.3375], ["Bi", "1a", 0.4896, 0.7442, 0.6555], ["Bi", "1a", 0.6183, 0.6896, 0.3416], ["Bi", "1a", 0.6874, 0.1558, 0.6603], ["Bi", "1a", 0.7745, 0.6607, -0.0007], ["Bi", "1a", 0.8266, 0.0866, 0.3356], ["Bi", "1a", 0.9086, 0.5609, 0.6925], ["W", "1a", 0.54, 0.1918, 0.9698], ["O", "1a", 0.0141, 0.6211, 0.1609], ["O", "1a", 0.0412, 0.033, 0.4832], ["O", "1a", 0.0638, 0.403, 0.5131], ["O", "1a", 0.1016, 0.8205, 0.8466], ["O", "1a", 0.1576, 0.518, 0.846], ["O", "1a", 0.1776, 0.3402, 0.244], ["O", "1a", 0.2252, 0.7109, 0.4849], ["O", "1a", 0.2555, 0.9786, 0.1557], ["O", "1a", 0.3127, 0.6776, 0.1627], ["O", "1a", 0.3793, 0.222, 0.4908], ["O", "1a", 0.4244, 0.3452, 0.0391], ["O", "1a", 0.4349, 0.5921, 0.7539], ["O", "1a", 0.4428, 0.0998, 0.7641], ["O", "1a", 0.5566, 0.8886, 0.494], ["O", "1a", 0.5527, 0.5485, 0.5], ["O", "1a", 0.5371, 0.0273, 0.0267], ["O", "1a", 0.6703, 0.8464, 0.245], ["O", "1a", 0.7538, 0.2874, 0.0369], ["O", "1a", 0.7362, 0.2216, 0.5088], ["O", "1a", 0.7988, 0.7623, 0.8463], ["O", "1a", 0.8593, 0.4635, 0.8468], ["O", "1a", 0.8854, 0.7263, 0.5078], ["O", "1a", 0.9345, 0.0957, 0.7559], ["O", "1a", 0.9517, 0.9145, 0.154]], "relaxed_in": "r²SCAN", "starting_structure": "a calculated one from the Materials Project"}, "values": {"gap_slope_with_pressure_meV_per_GPa": -65.4, "gap_slope_with_log_volume_eV": 3.03, "least_direct_gap_slope_with_log_volume_eV": 3.11, "hydrostatic_bulk_modulus_GPa": 46.4}, "ground_state": {"method": "r²SCAN", "program": "dft", "energy_above_hull_meV_per_atom": 5, "band_gap_eV": 3.15, "band_gap_with_spin_orbit_eV": 2.84, "magnetic_order": "none"}, "notes_on_the_results": {"notes": ["With 2% less and more volume (steps of 0.02 in ln V), and the shape and atoms relaxed, the pressure changes by +1.02 and −0.83 GPa, which is a bulk modulus of 46.4 GPa. Each 1% of volume changes a by 0.40%, b by 0.38% and c by 0.26%, and the angles too.", "The r²SCAN gap changes by −62 meV when squeezed and by +60 meV when stretched, so dE/d ln V is 3.03 eV and dE/dP is −65.4 meV per GPa.", "The least direct gap changes by −63 meV when squeezed and by +62 meV when stretched, so its dE/d ln V is 3.11 eV and its dE/dP is −67.1 meV per GPa.", "Its elastic constants didn't settle whether the structure is mechanically stable, and these results are for it with its symmetry kept.", "The remaining notes are on the crystal's structure and ground state.", "The crystal's relaxation moved far from the starting structure.", "Learned potentials relaxed some other structures of this formula and put them higher, and DFT didn't calculate them, so one may still be lower.", "The ground state's band edges weren't searched for again with spin–orbit coupling, so its gap with that may be too wide.", "Without spin–orbit coupling, a wide gap in r²SCAN of an oxide of Bi is typically within about 10% of the measured edge of absorption."]}, "run_times": {"this_property": ["r²SCAN relaxation in a fixed cell, 9 runs (39 atoms, 72 k-points): from 2.5 min (1 step) to 6.8 min (8 steps) on 16 vCPUs (AMD EPYC), summing to 46 min.", "r²SCAN single point with band energies, 3 runs (39 atoms, 3×3×3 k-mesh): from 70 s (bands at 64 k-points) to 80 s (bands at 67 k-points) on 16 vCPUs (AMD EPYC), summing to 3.8 min.", "Together these used 13 vCPU-hours."]}}